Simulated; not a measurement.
{"formula": "KNpV2O8", "space_group": "C2/m", "property": "relaxed structure and formation energy", "method": {"name": "r²SCAN", "program": "dft", "known_error": "On compounds of Pa to Cm in our tests, with or without rVV10, it missed over 50 measured formation enthalpies by 0.07 to 0.08 eV per atom and 147 volumes by 2.2% on average."}, "notes": ["A learned potential took the relaxation's first steps, and DFT finished it. No distortion of lower symmetry was looked for, except any that an order of spins or orbitals brings, so the crystal may be unstable against one.", "The values with spin–orbit coupling rest on a further run, with no atom moved and the spins started along c. All the others leave it out. With Pa to Cm we haven't tested the coupling's effect on the formation energy against measurement, and it can differ much between functionals and between programs.", "The hull is built from a list of measured and predicted phases of these elements, in the same method. Most of those were relaxed by a learned potential and then loosely by DFT, which in a few left the potential's cell as it was.", "In our tests the cohesive energies of 22 transition metals missed by 0.4 eV per atom on average, and a compound carries its elements' errors in proportion.", "In our tests the cohesive energies of Th to Cm missed by up to 1 eV per atom.", "A label such as O1 counts that element's sites, in the structure's order.", "The formation energy is relative to bcc K, α-Np, bcc V and O₂ molecules.", "Our list of phases has no other structure of this formula, so none was compared.", "A partly filled 5f shell has several states in r²SCAN, and a calculation can end in one that is up to 0.1 eV per atom above the lowest, with another gap and another ranking of the magnetic orders.", "The moments on neptunium are the spins alone, without the orbital moment, which opposes the spin and is usually as large or larger. The real moments on neptunium, and their order, may be quite different, or they may vanish.", "Neptunium has no stable isotope, so this crystal is radioactive.", "With spin–orbit coupling a gap in r²SCAN is usually too narrow, so it needn't be nearer the real one than the gap without.", "r²SCAN can choose the wrong magnetic order, or give one to a crystal that really has none."], "caution": "Some of these results are doubtful; see the notes after them.", "values": {"formation_energy_eV_per_atom": -2.74, "energy_above_hull_meV_per_atom": 24, "cohesive_energy_eV_per_atom": 5.85, "band_gap_eV": 0.82, "gap_is_direct": true, "least_direct_gap_eV": 0.82, "density_g_per_cm3": 3.98, "volume_Å3_per_atom": 17.61, "magnetic_order": "ferromagnetic", "kind_of_order_is_decided_in_this_method": false, "net_moment_μB_per_formula_unit": 2.0, "formation_energy_with_spin_orbit_eV_per_atom": -2.755, "band_gap_with_spin_orbit_eV": 0.71, "dimensions_of_bonding": 3, "is_polar": false, "nearest_neighbours_Å": {"V–O": 1.61, "Np–O": 2.07, "K–O": 2.83}, "neighbours": {"K": "10 O (4 at 2.83, 2 at 2.90 and 4 at 3.50 Å) [2 more O at 4.09 Å]", "Np": "6 O (2 at 2.07 and 4 at 2.16 Å) [NpO₆ octahedron, angles 87 to 93°]", "V": "4 O (1 at 1.61, 2 at 1.75 and 1 at 1.76 Å) [VO₄ tetrahedron]", "O1": "1 V at 1.76 Å and 1 Np at 2.07 Å", "O2": "1 V at 1.61 Å and 3 K (1 at 2.90 and 2 at 3.50 Å)", "O3": "1 V at 1.75 Å, 1 Np at 2.16 Å and 1 K at 2.83 Å"}, "shortest_distances_of_other_pairs_Å": {"Np–V": 3.66, "K–V": 3.83, "K–Np": 3.94}, "lowest_mixture_of_other_formulas": [{"formula": "K3V5O14", "space_group": "P31m", "share_of_atoms": 0.458, "formation_energy_eV_per_atom": -2.544, "structure_is_from": "the Materials Project"}, {"formula": "Np2O5", "space_group": "C2/c", "share_of_atoms": 0.292, "formation_energy_eV_per_atom": -3.315, "structure_is_from": "the Materials Project"}, {"formula": "KV3O8", "space_group": "P2_1/m", "share_of_atoms": 0.25, "formation_energy_eV_per_atom": -2.523, "structure_is_from": "the Materials Project"}], "energy_above_that_mixture_meV_per_atom": 24}, "structure": {"cell": {"a": 9.151, "b": 5.865, "c": 7.885, "beta": 92.93}, "sites": [["K", "2a", 0, 0, 0], ["Np", "2c", 0, 0, 0.5], ["V", "4i", 0.3654, 0, 0.721], ["O", "4i", 0.2221, 0, 0.5631], ["O", "4i", 0.3025, 0, 0.9079], ["O", "8j", 0.0316, 0.253, 0.3058]], "relaxed_in": "r²SCAN", "before_relaxation": {"source": "a calculated one from the Alexandria database", "space_group": "C2/m", "cell": {"a": 9.523, "b": 5.931, "c": 7.963, "beta": 90.86}, "sites": [["K", "2a", 0, 0, 0], ["Np", "2c", 0, 0, 0.5], ["V", "4i", 0.3568, 0, 0.7231], ["O", "4i", 0.2102, 0, 0.5817], ["O", "4i", 0.303, 0, 0.9184], ["O", "8j", 0.0427, 0.2506, 0.3132]]}}, "notes_on_the_results": {"notes": ["Through its 6 O, Np shares corners with 6 V. Through its 4 O, V shares corners with 3 Np. That count leaves out K.", "The magnetic order is undecided, since the lowest states are too close to rank with confidence.", "The band gap is direct, at Γ. Both edges of the gap belong to the majority spin. The conduction bands are as low at the zone-boundary point k = (0, 0, 0.5), to within 0.01 eV. r²SCAN puts the filled 5f levels of neptunium too high and the empty ones too low, so the real gap may be much wider than r²SCAN's, as it was by 1.5 to 2 eV in our tests of three dioxides. Here k is in the reciprocal axes of the conventional cell."]}, "run_times": {"relaxation_and_ground_state": ["The learned potential PET-OMat, first guess at the structure, which DFT may not use (12 atoms): 11 s on 4 vCPUs (Intel Xeon).", "r²SCAN single point, 6 runs (12 atoms): from 12 s (64 k-points, light settings) to 44 s (72 k-points, spin-polarised, light settings) on 4 vCPUs (Intel Xeon), summing to 3.1 min.", "r²SCAN single point, 18 runs (spin-polarised): from 12 s (24 atoms, 30 k-points, light settings) to 3.7 min (48 atoms, 32 k-points, light settings) on 16 vCPUs (Intel Xeon), summing to 16 min.", "r²SCAN relaxation (12 atoms, 84 k-points, spin-polarised, 12 steps): 3.5 min on 16 vCPUs (Intel Xeon).", "r²SCAN single point with band energies, 2 runs (12 atoms, 196 k-points, spin-polarised): 43 s (bands at 22 k-points) and 63 s (bands at 180 k-points) on 16 vCPUs (Intel Xeon).", "r²SCAN single point with band energies (12 atoms, 64 k-points, bands at 13 k-points, spin-polarised): 55 s on 4 vCPUs (Intel Xeon).", "r²SCAN+SOC single point with band energies, 2 runs (12 atoms, 64 k-points): 73 s (bands at 13 k-points) and 5.0 min (with a search for the band edges over many further k-points) on 16 vCPUs (Intel Xeon).", "Together these used 7.6 vCPU-hours."]}}